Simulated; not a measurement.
{"material": "amorphous SiO₂/largely crystalline HfO₂ with an oxide layer of 50% Yb and 50% Zr, at 3.6×10¹⁴ cations/cm²", "family": "thinner and thicker dipole layers between amorphous silica and largely crystalline hafnia", "design": {"dopant": "Zr", "codopant": "Yb", "share": 50, "cations": 4}, "added_cations_1e14_per_cm2": {"Yb": 1.81, "Zr": 1.81}, "method": "Learned potentials made this structure. NEP89 quenched the two films, and PET-MAD relaxed them, and then, with every mass set to 25 u, melted the middle of the stack at 5000 K, held it at 3200 K for 4.5 ps, cooled it to 1400 K in 9 ps and then to 100 K, and relaxed it. r²SCAN in VASP at 420 eV (PAW, Γ point, dipole correction) then relaxed it for up to 12 steps, towards 0.12 eV/Å. Atoms tagged 0 stayed where the potentials put them, and those tagged 2 moved as one body. A threshold shift is the vacuum step of a blank, which is the same stack with a layer of HfO₂, less this stack's. The learned potential is poor for open 4f shells, so it melted Lu in place of Yb, and only the DFT relaxation tells the two apart. There Yb is trivalent, with its 4f electrons held in the core, so their levels are left out of the gap. Our DFT code has no PAW file of Eu, Gd or Yb with 4f in the core, so VASP calculated these cells. The undoped ones are our DFT code's. The blank's layer has as many cations as this one. What HSE06 adds to the blank is taken from a blank with eight. No cell was tested for whether bonds still join the silica to the hafnia.", "check_against_measurements": "At this dose the method failed its check. With La, Al and Y, mean shifts from the blank were 0.165 V off, where predicting no shift gives 0.166, though the three came out in the measured order. From the stack with no layer, which wasn't the check's zero, they were 0.05 V off. The measured values were interpolated or scaled from other doses, and the other elements and quantities are unchecked at this one. No measured shift was compared for Yb. No measured shift was compared for Zr.", "limits": "There is no silicon channel, gate metal or fixed charge, and the layer was put at the interface by hand. The potentials have no explicit long-range electrostatics. PET-MAD's energies favour large dipoles more than r²SCAN's do, so it probably exaggerates differences between layers. The slab's free faces can set its gap. The melt's height is fixed by an assumed volume for each oxide, which the added thickness mostly repeats.", "note": "This is one small glass. Its step scatters from glass to glass by 0.6 to 1.2 V, depending on the layer, so only the mean of many is a prediction. A state's shares are of its weight inside VASP's PAW spheres, and another division would give other shares.", "zero_of_the_shifts": "The blank only adds HfO₂ to HfO₂, which should shift nothing, yet its vacuum step lies 0.21 ± 0.05 V from that of the stack with no layer, for an unknown cause. So the zero of these shifts is unsure by about that much, and those from the blank were mostly more negative than the measured ones. This layer's mean shift is negative from the blank and positive from the stack with no layer, so the calculation doesn't show which way it moves a threshold.", "threshold_shift_of_all_cells_V": {"mean": -0.121, "standard_error": 0.069, "cells": 128, "mean_from_the_stack_with_no_layer": 0.092}, "r2SCAN": {"vacuum_step_hafnia_less_silica_eV": -0.66, "slab_gap_eV": 3.905, "highest_filled_state_shares": {"O": 0.87, "Si": 0.0, "Hf": 0.04, "Zr": 0.01, "Yb": 0.08}, "lowest_empty_state_shares": {"O": 0.14, "Si": 0.0, "Hf": 0.85, "Zr": 0.0, "Yb": 0.0}, "threshold_shift_V": -1.331, "largest_force_left_eV_per_angstrom": 0.291, "dopants": {"Yb": {"effective_coordination_number": 5.53, "oxygen_bond_angstrom": 2.181, "share_of_its_oxygens_on_Si": 0.2, "share_of_its_oxygens_on_Hf": 0.7}, "Zr": {"effective_coordination_number": 5.2, "oxygen_bond_angstrom": 2.078, "share_of_its_oxygens_on_Si": 0.27, "share_of_its_oxygens_on_Hf": 0.64}}, "Si_O_Si_bridges": 42, "oxygens_on_one_Si": 11, "O_O_bonds": 0}, "structure_from_the_learned_potentials": {"cell_angstrom": [10.5, 10.5, 28.0], "elements": "O O O Si O O O Si Si Si O O O O Si O O O O O O O O O O Si Si O O O Si Si O Si O O Si O O O Si Si Si O Si O O Si O O O O O O O O Si O Si O O Si Si O Si O Si Si O Si O O O Hf O O Hf O O Hf O O O Hf O O Hf Hf Hf O O Hf Hf O O O Hf Hf O O O O O O O Hf O Hf Hf Hf O O O O O O O Hf O O Hf O O Hf O Hf O O O Hf Hf O Hf O O O O O O O O Hf Hf O O Zr O O Yb O O Yb Zr O O", "tags": "10011101101011011000001010011010111000100000101001110010001011000011011122122111111212222111221121222212211112121222111122112111111121211222212111111111111", "positions_angstrom": [[6.444, 1.387, 11.797], [8.244, 7.063, 5.168], [1.873, 1.411, 6.987], [3.824, 4.166, 12.111], [3.318, 5.681, 12.42], [2.412, 6.237, 10.125], [1.326, 9.439, 7.256], [7.026, 6.645, 10.594], [9.883, 2.664, 9.638], [7.905, 9.722, 8.463], [0.423, 1.8, 13.136], [9.821, 8.393, 6.446], [8.493, 6.993, 11.162], [2.624, 0.104, 16.451], [4.308, 3.884, 6.376], [8.269, 0.103, 13.966], [6.167, 2.553, 9.441], [9.495, 9.501, 8.793], [7.973, 9.884, 5.253], [5.726, 4.216, 5.653], [7.394, 2.097, 5.52], [3.8, 10.243, 7.481], [5.972, 9.747, 14.984], [7.485, 3.846, 7.57], [7.225, 5.726, 9.279], [7.238, 3.66, 5.957], [0.405, 1.994, 6.737], [0.672, 2.472, 10.602], [6.584, 2.428, 14.865], [1.698, 5.361, 7.723], [3.388, 1.191, 15.476], [2.68, 9.256, 8.104], [4.254, 3.972, 10.556], [2.894, 9.692, 11.108], [8.618, 1.836, 10.242], [7.784, 0.582, 7.583], [1.443, 4.853, 6.193], [3.001, 4.612, 5.682], [10.373, 2.617, 18.744], [8.394, 4.509, 5.178], [8.338, 4.94, 8.428], [3.43, 1.327, 7.377], [1.965, 6.646, 8.662], [0.536, 7.417, 8.719], [6.014, 9.302, 10.945], [4.382, 4.26, 7.98], [9.384, 4.221, 9.477], [0.031, 8.687, 7.849], [7.431, 8.528, 7.425], [2.283, 9.642, 9.613], [2.223, 0.508, 11.75], [4.507, 9.855, 10.912], [0.649, 3.451, 6.1], [0.347, 5.81, 5.389], [6.979, 10.31, 9.811], [4.195, 2.248, 6.289], [9.213, 5.822, 5.704], [9.158, 5.789, 7.331], [6.374, 5.139, 13.148], [9.852, 1.128, 5.856], [2.581, 8.268, 11.85], [1.503, 1.967, 11.955], [8.248, 0.815, 6.029], [3.086, 7.684, 8.044], [8.273, 8.459, 6.01], [10.147, 2.132, 8.132], [2.254, 6.657, 11.688], [4.674, 3.213, 9.224], [3.798, 1.894, 8.849], [7.042, 1.562, 10.357], [0.805, 6.242, 12.208], [6.24, 7.969, 10.054], [9.237, 1.086, 20.556], [5.314, 9.922, 21.257], [6.238, 6.111, 14.482], [4.04, 2.78, 22.454], [5.513, 6.243, 20.944], [0.366, 9.746, 15.145], [9.584, 8.026, 20.124], [3.941, 4.216, 18.377], [9.161, 7.208, 14.016], [1.964, 6.653, 19.19], [10.199, 7.801, 17.159], [2.933, 7.805, 22.201], [7.735, 2.783, 18.155], [1.145, 4.456, 20.761], [5.407, 2.71, 20.914], [7.867, 1.043, 22.092], [0.476, 6.452, 20.744], [6.594, 9.206, 12.401], [5.091, 2.53, 18.767], [8.86, 0.994, 18.128], [2.693, 4.459, 22.064], [3.494, 9.76, 22.649], [9.044, 3.947, 20.347], [7.259, 7.035, 19.884], [0.075, 2.654, 21.021], [1.13, 2.934, 17.051], [6.112, 8.191, 21.746], [6.962, 6.03, 22.442], [3.899, 4.363, 20.419], [6.428, 4.428, 20.537], [7.429, 0.798, 16.773], [8.827, 9.564, 22.055], [1.239, 8.4, 21.291], [9.962, 0.817, 14.558], [0.001, 10.282, 18.488], [3.598, 0.704, 18.463], [9.005, 4.286, 18.353], [8.088, 7.664, 21.616], [4.643, 1.229, 16.65], [9.236, 2.713, 22.574], [5.249, 4.315, 16.754], [1.562, 2.789, 22.626], [1.664, 6.214, 22.505], [1.217, 0.797, 21.086], [2.418, 9.573, 18.714], [8.501, 7.579, 18.279], [6.116, 6.045, 11.782], [7.683, 5.652, 17.59], [10.324, 9.893, 20.493], [3.967, 7.833, 20.543], [4.988, 9.685, 18.901], [6.253, 2.5, 16.796], [6.251, 0.1, 22.832], [3.606, 7.883, 18.48], [8.014, 9.566, 18.535], [10.352, 4.525, 16.804], [7.432, 7.9, 16.48], [0.988, 6.205, 17.482], [1.077, 9.336, 16.961], [2.241, 7.674, 16.836], [7.999, 4.356, 21.939], [4.798, 6.079, 18.717], [6.53, 0.982, 20.528], [4.857, 7.836, 16.88], [2.631, 3.082, 12.329], [6.761, 2.795, 22.422], [9.392, 6.089, 21.952], [3.917, 0.984, 20.578], [4.118, 6.071, 22.463], [9.389, 6.024, 12.617], [2.792, 1.179, 22.225], [2.533, 2.428, 18.43], [10.041, 1.631, 16.406], [6.016, 6.253, 16.534], [7.92, 4.653, 12.992], [5.161, 4.026, 13.044], [7.545, 8.511, 14.236], [9.994, 5.97, 18.935], [4.092, 0.967, 14.076], [6.232, 9.578, 17.079], [6.157, 0.833, 13.779], [2.352, 4.69, 17.227], [2.336, 2.413, 15.519]]}, "structure_after_r2SCAN": {"cell_angstrom": [10.5, 10.5, 28.0], "elements": "O O O Si O O O Si Si Si O O O O Si O O O O O O O O O O Si Si O O O Si Si O Si O O Si O O O Si Si Si O Si O O Si O O O O O O O O Si O Si O O Si Si O Si O Si Si O Si O O O Hf O O Hf O O Hf O O O Hf O O Hf Hf Hf O O Hf Hf O O O Hf Hf O O O O O O O Hf O Hf Hf Hf O O O O O O O Hf O O Hf O O Hf O Hf O O O Hf Hf O Hf O O O O O O O O Hf Hf O O Zr O O Yb O O Yb Zr O O", "tags": "10011101101011011000001010011010111000100000101001110010001011000011011122122111111212222111221121222212211112121222111122112111111121211222212111111111111", "positions_angstrom": [[6.47, 1.394, 11.779], [8.244, 7.063, 5.168], [1.873, 1.411, 6.987], [3.863, 4.182, 12.122], [3.359, 5.702, 12.409], [2.417, 6.234, 10.12], [1.326, 9.439, 7.256], [7.061, 6.657, 10.61], [9.902, 2.67, 9.636], [7.905, 9.722, 8.463], [0.446, 1.812, 13.115], [9.821, 8.393, 6.446], [8.527, 6.992, 11.19], [2.781, 0.104, 16.414], [4.308, 3.884, 6.376], [8.359, 0.026, 13.979], [6.178, 2.546, 9.415], [9.495, 9.501, 8.793], [7.973, 9.884, 5.253], [5.726, 4.216, 5.653], [7.394, 2.097, 5.52], [3.8, 10.243, 7.481], [6.059, 9.748, 14.98], [7.485, 3.846, 7.57], [7.242, 5.723, 9.301], [7.238, 3.66, 5.957], [0.405, 1.994, 6.737], [0.694, 2.488, 10.596], [6.729, 2.441, 14.819], [1.698, 5.361, 7.723], [3.508, 1.21, 15.434], [2.68, 9.256, 8.104], [4.302, 3.966, 10.569], [2.905, 9.701, 11.098], [8.636, 1.837, 10.23], [7.784, 0.582, 7.583], [1.443, 4.853, 6.193], [3.001, 4.612, 5.682], [10.514, 2.665, 18.684], [8.394, 4.509, 5.178], [8.338, 4.94, 8.428], [3.43, 1.327, 7.377], [1.965, 6.646, 8.662], [0.536, 7.417, 8.719], [6.032, 9.318, 10.933], [4.382, 4.26, 7.98], [9.398, 4.222, 9.461], [0.031, 8.687, 7.849], [7.431, 8.528, 7.425], [2.279, 9.65, 9.608], [2.261, 0.533, 11.734], [4.518, 9.84, 10.871], [0.649, 3.451, 6.1], [0.347, 5.81, 5.389], [6.989, 10.324, 9.804], [4.195, 2.248, 6.289], [9.213, 5.822, 5.704], [9.158, 5.789, 7.331], [6.406, 5.177, 13.162], [9.852, 1.128, 5.856], [2.586, 8.276, 11.831], [1.536, 1.987, 11.947], [8.248, 0.815, 6.029], [3.086, 7.684, 8.044], [8.273, 8.459, 6.01], [10.147, 2.132, 8.132], [2.277, 6.663, 11.684], [4.685, 3.211, 9.226], [3.798, 1.894, 8.849], [7.061, 1.57, 10.339], [0.835, 6.23, 12.205], [6.302, 7.989, 10.046], [9.371, 1.13, 20.478], [5.447, 9.966, 21.179], [6.307, 6.17, 14.48], [4.173, 2.824, 22.376], [5.646, 6.287, 20.866], [0.522, 9.782, 15.095], [9.722, 8.065, 20.059], [4.061, 4.228, 18.314], [9.23, 7.225, 14.023], [2.096, 6.686, 19.128], [10.344, 7.84, 17.129], [3.067, 7.849, 22.123], [7.886, 2.836, 18.064], [1.279, 4.5, 20.683], [5.54, 2.754, 20.836], [8.001, 1.087, 22.014], [0.609, 6.496, 20.666], [6.607, 9.23, 12.391], [5.229, 2.57, 18.708], [8.994, 1.042, 18.084], [2.827, 4.502, 21.986], [3.628, 9.804, 22.571], [9.178, 3.981, 20.282], [7.388, 7.078, 19.81], [0.208, 2.698, 20.943], [1.249, 2.967, 17.001], [6.246, 8.235, 21.668], [7.095, 6.074, 22.363], [4.033, 4.407, 20.34], [6.561, 4.472, 20.459], [7.537, 0.842, 16.76], [8.961, 9.608, 21.976], [1.372, 8.444, 21.213], [10.036, 0.799, 14.54], [0.139, 10.332, 18.42], [3.724, 0.735, 18.406], [9.142, 4.328, 18.298], [8.222, 7.708, 21.538], [4.757, 1.303, 16.6], [9.369, 2.757, 22.496], [5.36, 4.332, 16.697], [1.696, 2.832, 22.548], [1.797, 6.258, 22.427], [1.351, 0.841, 21.008], [2.543, 9.6, 18.652], [8.653, 7.61, 18.23], [6.13, 6.08, 11.793], [7.82, 5.683, 17.567], [10.458, 9.937, 20.414], [4.1, 7.877, 20.464], [5.108, 9.746, 18.864], [6.386, 2.54, 16.742], [6.384, 0.144, 22.754], [3.711, 7.924, 18.425], [8.176, 9.599, 18.491], [10.476, 4.556, 16.744], [7.544, 7.915, 16.462], [1.124, 6.235, 17.425], [1.21, 9.365, 16.909], [2.367, 7.7, 16.784], [8.133, 4.4, 21.861], [4.928, 6.101, 18.613], [6.664, 1.025, 20.449], [4.983, 7.9, 16.86], [2.653, 3.11, 12.324], [6.894, 2.839, 22.344], [9.525, 6.133, 21.874], [4.05, 1.027, 20.5], [4.252, 6.115, 22.385], [9.433, 6.037, 12.642], [2.926, 1.223, 22.147], [2.67, 2.45, 18.359], [10.153, 1.647, 16.362], [6.112, 6.278, 16.58], [7.95, 4.689, 12.979], [5.191, 4.063, 13.069], [7.541, 8.44, 14.211], [10.136, 6.003, 18.872], [4.212, 0.984, 14.03], [6.376, 9.612, 17.073], [6.277, 0.825, 13.771], [2.464, 4.706, 17.196], [2.43, 2.415, 15.473]]}, "run_times": ["melt and quench of 2 cells with the learned potential PET-MAD, 64 runs (155 atoms): 2,494 to 3,785 s each on 4 vCPUs (AMD EPYC, Intel Xeon).", "r²SCAN relaxation in VASP, 128 runs (155 atoms): 905 to 5,719 s each on 16 vCPUs (AMD EPYC, Intel Xeon).", "HSE06 single point in VASP, 4 runs (155 atoms): 1,157 to 1,692 s each on 16 vCPUs (AMD EPYC, Intel Xeon)."]}